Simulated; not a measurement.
{"formula": "Zr2CoP", "space_group": "P2_1/m", "property": "magnetic moments under pressure", "method": {"name": "r²SCAN, from cells of slightly less and more volume with the shape and atoms relaxed, at 0 K", "program": "dft", "known_error": "In our tests of r²SCAN on three strongly magnetic metals, the net moment's fall with pressure was within 12% of the measured one in two of them, but three times too small in YFe₂, and in 29 crystals whose d ln m/d ln V was 1 or more, another meta-GGA found no magnetic order in half, and typically differed by a factor of two in the rest."}, "notes": ["The remaining notes are on the crystal's structure and ground state.", "r²SCAN puts the magnetic metals Cr, Fe and Co too low in energy beside many of their compounds, so one that has been made can seem unstable, most of all where that element is among its competing phases."], "caution": "The crystal's structure or ground state is in some doubt; see the notes after the results.", "structure": {"cell": {"a": 5.245, "b": 3.634, "c": 7.455, "beta": 109.98}, "sites": [["Zr", "2e", 0.2051, 0.25, 0.42], ["Zr", "2e", 0.7247, 0.25, 0.936], ["Co", "2e", 0.1414, 0.25, 0.7889], ["P", "2e", 0.6408, 0.25, 0.2888]], "relaxed_in": "r²SCAN", "starting_structure": "a calculated one from the Materials Project"}, "values": {"log_moment_slope_with_log_volume": 6.76, "hydrostatic_bulk_modulus_GPa": 148}, "ground_state": {"method": "r²SCAN", "program": "dft", "energy_above_hull_meV_per_atom": 12, "magnetic_order": "antiferromagnetic"}, "notes_on_the_results": {"notes": ["With 2% less and more volume (steps of 0.02 in ln V), and the shape and atoms relaxed, in the same magnetic order, the pressure changes by +3.10 and −2.84 GPa, which is a bulk modulus of 148 GPa. Each 1% of volume changes a by 0.29%, b by 0.31% and c by 0.37%, and the angles too.", "The integral of the spin density's size, which is 0.31 μB per atom, changes by −14.42% when squeezed and by +12.63% when stretched, so d ln m/d ln V is 6.76.", "The remaining notes are on the crystal's structure and ground state.", "DFT often gives a metal weak moments that the real one lacks, so this one's may not be real."]}, "run_times": {"this_property": ["r²SCAN relaxation in a fixed cell, 9 runs (16 atoms, 336 k-points, spin-polarised): from 66 s (2 steps) to 1.8 min (4 steps) on 16 vCPUs (AMD EPYC), summing to 13 min."]}}